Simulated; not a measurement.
{"formula": "CsBa2Ta3O10", "space_group": "P4/mmm", "property": "point defect", "of": {"defect": "N on O's site", "site": ["O", "2e", 0, 0.5, 0.5]}, "method": {"name": "DD-RSH-CAM supercell at one k-point, with the atoms held where r²SCAN left them after a search in PBEsol, and corrected for its size", "program": "VASP 6.6.1, with our DFT code for the band gap and the permittivities, and pydefect 0.10.1 for the correction", "known_error": "Four deep acceptors' levels were 0.4 to 1.2 eV deeper than measured."}, "notes": ["VASP then ran DD-RSH-CAM on three of the defect's structures and on the perfect cell, with the atoms held. Those are the states that were stable in r²SCAN or might become so, and the hybrid hasn't tested any other charge. The valence-band top is the perfect cell's highest level, moved by r²SCAN's step from its k-point to the true top, and the gap of 4.7 eV is DD-RSH-CAM's by our DFT code. These values leave out spin–orbit coupling, which hardly changes the ground state's gap. DD-RSH-CAM's share of exact exchange falls from 100% at short range to 25% at long range, which is the inverse of the crystal's electronic permittivity, and is half way between at 0.4 Å. Where a band edge is made of d levels whose shell isn't full, DD-RSH-CAM's gap can be far too wide: by 1 to 3 eV in the monoxides from MnO to NiO (Liu et al., 2020, J. Phys.: Condens. Matter 32, 015502). In our tests it is 0.7 eV too wide in TiO₂, whose shell is empty, and in LiCoO₂, whose cobalt has no moment, it is 6.5 eV where HSE06 gives 4.2.", "Only the nearest neighbours are listed, so longer bonds may be left out.", "The remaining notes are on the crystal's structure and ground state.", "The gap in r²SCAN is typically 20 to 30% too narrow, by our tests."], "caution": "Some of these results are doubtful; see the notes after them.", "values": {"host_band_gap_eV": 4.74, "stable_charges": null, "transition_levels": [{"charges": "+1/0", "above_valence_band_eV": null, "below_conduction_band_eV": null}, {"charges": "0/-1", "above_valence_band_eV": 2.44, "below_conduction_band_eV": 2.3}]}, "structure": {"cell": {"a": 3.963, "c": 15.901}, "sites": [["Cs", "1a", 0, 0, 0], ["Ba", "2g", 0, 0, 0.3566], ["Ta", "1d", 0.5, 0.5, 0.5], ["Ta", "2h", 0.5, 0.5, 0.2109], ["O", "2e", 0, 0.5, 0.5], ["O", "2h", 0.5, 0.5, 0.1001], ["O", "2h", 0.5, 0.5, 0.376], ["O", "4i", 0, 0.5, 0.2357]], "relaxed_in": "r²SCAN", "starting_structure": "a calculated one, made by putting other elements into a structure from the Materials Project or the Crystallography Open Database and relaxing it with the learned potential PET-OMat"}, "ground_state": {"method": "r²SCAN", "program": "our DFT code", "energy_above_hull_meV_per_atom": 0, "magnetic_order": "none"}, "notes_on_the_results": {"notes": ["Charges from +1 to −1 were calculated, in a supercell of 128 atoms whose images lie 11.2 Å apart. There, at one mean-value k-point, away from Γ, VASP relaxed ten defect structures with PBEsol, and then, with r²SCAN, the best at each charge that the defect held. A relaxation stops, often at its first step in the second functional, once it is predicted to gain under 4 meV more in the first or 8 meV in the second, and that gain is counted. One that runs out of steps may have up to 50 meV left. The size correction (after Kumagai and Oba) uses a static permittivity of 15 to 35 by axis. Of three sites it is on the one that is lowest at a charge of −1, by 0.57 and 1.12 eV in PBEsol. Its other charges were started only there, and on another site its levels may differ. Of the four sites that O has, only three were calculated.", "The study in r²SCAN has these doubts. At a charge of +1, but for the move of the valence-band top to HSE06's, holes are bound hardly more deeply than in the perfect crystal, if at all, and may lie on the host. So that charge isn't counted. Whether a charge more positive than 0 is stable isn't known, since that turns on an energy that this method can't give. The hybrid ran only on its structures, so a level beside a charge of +1 isn't settled here either.", "As the Fermi level rises through the gap, the defect's charge seems to go from +1 to 0, then −1. (+1/0) isn't settled, and came out 0.49 eV above the valence-band top and 4.25 eV below the conduction-band bottom. (0/−1) lies 2.44 eV above the valence-band top and 2.30 eV below the conduction-band bottom.", "Counting from the valence-band top, the study from r²SCAN's energies, in HSE06's gap of 3.4 eV, has (+1/0) at 0.35 eV; (0/−1) at 1.49 eV. That puts (+1/0) 3.03 eV and (0/−1) 1.89 eV below HSE06's conduction-band bottom. Not all of that study's levels are settled.", "At a charge of −1, it has 2 Ta at 1.92 Å, where O had 2 Ta at 1.98 Å. At a charge of 0, with one unpaired electron and 55% of the atoms' spin on one N, it has 2 Ta at 2.01 Å, where O had 2 Ta at 1.98 Å. At a charge of +1, it has 2 Ta at 2.02 Å, where O had 2 Ta at 1.98 Å.", "At a charge of +1, DD-RSH-CAM leaves a force of 2.0 eV/Å, net of any in the perfect cell, on an atom, so that state might gain up to some tenths of an eV by relaxing."]}, "run_times": {"this_property": ["Our DFT code, r²SCAN DFPT permittivity and Born charges with their ground state (16 atoms, 64 k-points, further k-points of its own for the field's response): 22 s on 16 vCPUs (Intel Xeon).", "Our DFT code, RPA@r²SCAN dielectric matrix at one q-point with its ground state (16 atoms, 4 k-points, 1,042 empty bands, 150 eV screening cutoff): 42 s on 16 vCPUs (Intel Xeon).", "Our DFT code, DD-RSH-CAM single point (16 atoms, 36 k-points): 73 s on 16 vCPUs (Intel Xeon).", "Our DFT code, DD-RSH-CAM's screened stand-in single point with band energies (16 atoms, 36 k-points, bands at 3 k-points): 1.9 min on 16 vCPUs (Intel Xeon).", "Our DFT code, HSE06 single point with band energies (16 atoms, 36 k-points, bands at 3 k-points): 77 s on 16 vCPUs (Intel Xeon).", "Our DFT code, r²SCAN single point with band energies (16 atoms, 98 k-points, bands at 4 k-points): 19 s on 4 vCPUs (Intel Xeon).", "Our DFT code, r²SCAN DFPT Γ-point phonons, permittivity and Born charges with their ground state (16 atoms, 64 k-points, further k-points of its own for the field's response): 50 s on 16 vCPUs (Intel Xeon).", "pydefect, finite-size charge corrections, 12 runs: 2 to 4 s each on 4 vCPUs, summing to 31 s.", "Its runs, timed or not, include those on the perfect crystal, and the semilocal search for the defect's structures."]}}